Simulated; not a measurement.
{"material": "Cu(001) on SrF₂(111) (fluorite structure)", "family": "metal films on oxides and halides", "design": {"metal": "Cu(001)", "substrate": "SrF2(111)"}, "interface": "Cu(001) on SrF₂(111) (fluorite structure)", "metal_structure": "fcc", "model": "A clean film on a clean face, at 0 K. It is strained to a common cell with at least six of its atoms to a layer, and never to a smaller one or a multiple of that, even where the two lattices match, so it usually meets the face at many different sites. The work of adhesion is the work to part them, or twice the metal's surface energy if that is less. The contact angle follows from it by the Young–Dupré equation.", "method": "r²SCAN+rVV10 with PAW at 450 eV, in the DFT code. The learned potential PET-MAD searched for the face's reconstruction and the film's placing, and DFT relaxed the lowest that it found, with the ceramic's lower half held and the film's outer layers rigid. There is no dipole correction. Each material's crystal and surface energy, and an insulator's band edges, were calculated once beforehand, and aren't among this design's timed runs.", "check_against_measurements": {"summary": "The work of adhesion was compared with published wetting, mostly read at second hand (Harding 1970, Ogino 1973, Li 1992, Gladkikh 2015, and others). Nearly all is of liquid drops, whose works were divided by 0.78, the median ratio of the liquids' measured tensions to the calculated surface energies. On 46 pairs, changes were 0.73 J/m² off, against 0.84 for predicting none, but changes of substrate alone were no better than predicting none, and Fe, Co and Ni on silica came out about 1 J/m² too low. So the least change is supported only for a change of metal. A single contact angle, fitted to all pairs, does better, at 0.60. Pairs that reacted in the laboratory were left out, though some are allowed here, such as Ti on MgO. The angle was not scored, and the height and the barrier are unchecked. Three pairs that were found later, on Y₂O₃ and BaTiO₃, were missed by 0.4 to 0.6 J/m², and leave those figures nearly as they are. Only 16 of the listed crystals were compared, so the rest are unchecked, as are films of Sb, Bi and compounds.", "properties": {"work of adhesion": {"bar": "missed, with an error in a change of 0.73 J/m² where at most 0.45 was allowed, and 73% of signs right where 80% were needed", "least_change_taken_as_resolved": "0.8 J/m²"}}, "failed": {"a work of adhesion's change between two substrates": "an error in a change of 0.68 J/m², against a bar of 0.45 and 0.60 for predicting no change"}}, "work_of_adhesion_J_per_m2": 0.49, "work_to_part_J_per_m2": 0.49, "work_to_part_before_sides_relax_J_per_m2": 0.53, "work_to_part_by_PET_MAD_J_per_m2": 0.33, "given_back_as_sides_relax_J_per_m2": {"film": 0.03, "ceramic": 0.01}, "contact_angle_degrees": 139, "metal_surface_energy_J_per_m2": 2.02, "ceramic_surface_energy_mean_of_both_faces_J_per_m2": 0.53, "first_layer_above_highest_ceramic_atom_angstrom": 2.3, "first_layer_to_nearest_ceramic_atom": {"Cu–F": {"least_angstrom": 2.24, "mean_angstrom": 2.78, "film_atoms": 16, "film_atoms_near_the_least": 5, "near_means_within_angstrom": 0.35}, "Cu–Sr": {"least_angstrom": 3.26, "mean_angstrom": 3.54, "film_atoms": 16, "film_atoms_near_the_least": 9, "near_means_within_angstrom": 0.35}}, "in_the_top_angstrom_of_a_cell_of_the_bare_face": "1 F and 1 Sr", "area_angstrom2": 100.7, "film_principal_strains": [0.0014, -0.0089], "angle_as_laid_between_film_shortest_in_plane_bond_and_face_shortest_repeat_degrees": 15.3, "k_mesh": [4, 2, 1], "electron_barrier_with_HSE06_edges_eV": 3.38, "ceramic_HSE06_gap_on_its_mesh_eV": 9.11, "barrier_range_over_the_middle_atoms_eV": 0.13, "barrier_definition": "The bulk's HSE06 conduction edge, lined up on the electrostatic potential at the slab's middle atoms, less the slab's r²SCAN+rVV10 Fermi level. The range is the span of those atoms' line-ups. That span is between single sites of a thin, relaxed slab, and isn't the mean's error. In 173 test designs the innermost atoms alone moved the mean by at most about 0.25 eV.", "bulk_HSE06_and_r2SCAN_edges_seconds_on_16_CPUs": 8, "structure_relaxed_by_PET_MAD": {"cell_angstrom": [[6.113, 3.529, 0.0], [-10.188, 10.588, 0.0], [0.0, 0.0, 27.023]], "elements": ["F", "F", "F", "F", "F", "F", "F", "Sr", "Sr", "Sr", "Sr", "Sr", "Sr", "Sr", "F", "F", "F", "F", "F", "F", "F", "F", "F", "F", "F", "F", "F", "F", "Sr", "Sr", "Sr", "Sr", "Sr", "Sr", "Sr", "F", "F", "F", "F", "F", "F", "F", "F", "F", "F", "F", "F", "F", "F", "Sr", "Sr", "Sr", "Sr", "Sr", "Sr", "Sr", "F", "F", "F", "F", "F", "F", "F", "Cu", "Cu", "Cu", "Cu", "Cu", "Cu", "Cu", "Cu", "Cu", "Cu", "Cu", "Cu", "Cu", "Cu", "Cu", "Cu", "Cu", "Cu", "Cu", "Cu", "Cu", "Cu", "Cu", "Cu", "Cu", "Cu", "Cu", "Cu", "Cu", "Cu", "Cu", "Cu", "Cu", "Cu", "Cu", "Cu", "Cu", "Cu", "Cu", "Cu", "Cu", "Cu", "Cu", "Cu", "Cu", "Cu", "Cu", "Cu", "Cu", "Cu", "Cu", "Cu", "Cu", "Cu", "Cu", "Cu", "Cu", "Cu", "Cu", "Cu", "Cu", "Cu", "Cu", "Cu"], "positions_angstrom": [[-8.144, 9.411, 5.5], [0.007, 9.411, 5.5], [-4.069, 9.411, 5.5], [2.044, 5.882, 5.5], [-2.031, 5.882, 5.5], [-6.106, 12.94, 5.5], [0.007, 2.352, 5.5], [-4.071, 11.764, 6.324], [-2.033, 8.235, 6.324], [-6.109, 8.235, 6.324], [0.004, 4.706, 6.324], [-4.071, 4.706, 6.324], [-8.146, 11.764, 6.324], [4.08, 4.706, 6.324], [-6.108, 10.589, 7.172], [-4.07, 7.059, 7.172], [-2.032, 10.589, 7.172], [-2.032, 3.53, 7.172], [0.005, 7.059, 7.172], [-10.183, 10.589, 7.172], [2.043, 3.53, 7.172], [-4.074, 11.764, 8.812], [-2.036, 8.234, 8.812], [-6.111, 8.234, 8.812], [0.002, 4.705, 8.812], [-4.074, 4.705, 8.812], [-8.149, 11.764, 8.812], [4.077, 4.705, 8.812], [-6.113, 10.588, 9.662], [-4.075, 7.059, 9.662], [-2.038, 10.588, 9.662], [-2.038, 3.529, 9.662], [-0.0, 7.059, 9.662], [0.0, 0.0, 9.662], [2.038, 3.529, 9.662], [-8.159, 9.407, 10.558], [0.002, 9.416, 10.555], [-4.065, 9.413, 10.547], [2.046, 5.89, 10.538], [-2.04, 5.878, 10.556], [-6.104, 12.945, 10.53], [-0.01, 2.347, 10.557], [-6.129, 10.576, 12.183], [-4.066, 7.064, 12.214], [-2.021, 10.599, 12.226], [-2.014, 3.535, 12.226], [-0.004, 7.055, 12.197], [-4.058, 14.13, 12.223], [2.015, 3.519, 12.177], [-8.156, 9.409, 13.038], [0.011, 9.415, 13.025], [-4.063, 9.42, 13.009], [2.047, 5.889, 12.991], [-2.035, 5.883, 13.029], [-6.111, 12.942, 12.977], [-0.004, 2.347, 13.039], [-4.142, 11.737, 13.868], [-1.996, 8.213, 13.906], [-6.088, 8.304, 13.916], [0.076, 4.708, 13.914], [-4.101, 4.704, 13.882], [-8.1, 11.806, 13.904], [4.0, 4.655, 13.875], [-1.056, 7.783, 16.094], [2.025, 9.563, 16.16], [-0.393, 10.193, 16.237], [-2.78, 10.872, 16.194], [2.654, 11.988, 16.188], [0.21, 12.613, 16.044], [-2.194, 13.28, 16.282], [-4.56, 13.981, 16.216], [-6.977, 14.659, 16.048], [-5.189, 11.548, 16.069], [-1.586, 15.701, 16.004], [-3.987, 16.383, 16.293], [-6.358, 17.086, 16.212], [1.4, 7.142, 16.126], [-3.372, 18.8, 16.015], [4.418, 8.899, 16.267], [-0.119, 6.264, 17.894], [2.894, 7.998, 17.95], [0.485, 8.658, 17.918], [-1.932, 9.328, 17.941], [3.553, 10.444, 17.94], [1.14, 11.103, 17.923], [-1.266, 11.768, 17.952], [-3.738, 12.404, 17.95], [-6.162, 13.062, 17.85], [1.741, 13.515, 17.89], [-0.61, 14.206, 17.87], [-3.037, 14.866, 17.959], [-5.527, 15.489, 17.952], [-7.943, 16.153, 17.866], [-2.389, 17.303, 17.861], [-4.826, 17.955, 17.958], [-1.033, 7.791, 19.743], [2.023, 9.556, 19.743], [-0.396, 10.218, 19.743], [-2.816, 10.88, 19.743], [2.66, 11.982, 19.743], [0.24, 12.644, 19.743], [-2.179, 13.306, 19.743], [-4.599, 13.968, 19.743], [-7.019, 14.629, 19.743], [-5.236, 11.541, 19.743], [-1.542, 15.732, 19.743], [-3.962, 16.394, 19.743], [-6.382, 17.056, 19.743], [1.387, 7.13, 19.743], [-3.325, 18.82, 19.743], [4.443, 8.894, 19.743], [-0.142, 6.247, 21.523], [2.915, 8.012, 21.523], [0.495, 8.674, 21.523], [-1.924, 9.335, 21.523], [3.552, 10.438, 21.523], [1.132, 11.1, 21.523], [-1.288, 11.762, 21.523], [-3.708, 12.424, 21.523], [-6.127, 13.085, 21.523], [1.769, 13.526, 21.523], [-0.651, 14.188, 21.523], [-3.071, 14.85, 21.523], [-5.49, 15.512, 21.523], [-7.91, 16.173, 21.523], [-2.434, 17.276, 21.523], [-4.854, 17.938, 21.523]]}, "structure_relaxed_by_DFT": {"cell_angstrom": [[6.113, 3.529, 0.0], [-10.188, 10.588, 0.0], [0.0, 0.0, 27.023]], "elements": ["F", "F", "F", "F", "F", "F", "F", "Sr", "Sr", "Sr", "Sr", "Sr", "Sr", "Sr", "F", "F", "F", "F", "F", "F", "F", "F", "F", "F", "F", "F", "F", "F", "Sr", "Sr", "Sr", "Sr", "Sr", "Sr", "Sr", "F", "F", "F", "F", "F", "F", "F", "F", "F", "F", "F", "F", "F", "F", "Sr", "Sr", "Sr", "Sr", "Sr", "Sr", "Sr", "F", "F", "F", "F", "F", "F", "F", "Cu", "Cu", "Cu", "Cu", "Cu", "Cu", "Cu", "Cu", "Cu", "Cu", "Cu", "Cu", "Cu", "Cu", "Cu", "Cu", "Cu", "Cu", "Cu", "Cu", "Cu", "Cu", "Cu", "Cu", "Cu", "Cu", "Cu", "Cu", "Cu", "Cu", "Cu", "Cu", "Cu", "Cu", "Cu", "Cu", "Cu", "Cu", "Cu", "Cu", "Cu", "Cu", "Cu", "Cu", "Cu", "Cu", "Cu", "Cu", "Cu", "Cu", "Cu", "Cu", "Cu", "Cu", "Cu", "Cu", "Cu", "Cu", "Cu", "Cu", "Cu", "Cu", "Cu", "Cu"], "positions_angstrom": [[-8.144, 9.411, 5.5], [0.007, 9.411, 5.5], [-4.069, 9.411, 5.5], [2.044, 5.882, 5.5], [-2.031, 5.882, 5.5], [-6.106, 12.94, 5.5], [0.007, 2.352, 5.5], [-4.071, 11.764, 6.324], [-2.033, 8.235, 6.324], [-6.109, 8.235, 6.324], [0.004, 4.706, 6.324], [-4.071, 4.706, 6.324], [-8.146, 11.764, 6.324], [4.08, 4.706, 6.324], [-6.108, 10.589, 7.172], [-4.07, 7.059, 7.172], [-2.032, 10.589, 7.172], [-2.032, 3.53, 7.172], [0.005, 7.059, 7.172], [-10.183, 10.589, 7.172], [2.043, 3.53, 7.172], [-4.074, 11.764, 8.812], [-2.036, 8.234, 8.812], [-6.111, 8.234, 8.812], [0.002, 4.705, 8.812], [-4.074, 4.705, 8.812], [-8.149, 11.764, 8.812], [4.077, 4.705, 8.812], [-6.113, 10.588, 9.662], [-4.075, 7.059, 9.662], [-2.038, 10.588, 9.662], [-2.038, 3.529, 9.662], [0.0, 7.059, 9.662], [0.0, 0.0, 9.662], [2.038, 3.529, 9.662], [-8.153, 9.41, 10.516], [0.004, 9.412, 10.513], [-4.067, 9.417, 10.511], [2.049, 5.886, 10.504], [-2.039, 5.881, 10.514], [-6.102, 12.947, 10.502], [-0.002, 2.349, 10.516], [-6.121, 10.587, 12.142], [-4.064, 7.074, 12.157], [-2.008, 10.607, 12.166], [-1.995, 3.542, 12.166], [0.006, 7.048, 12.145], [-4.039, 14.141, 12.169], [2.028, 3.52, 12.139], [-8.139, 9.419, 13.008], [0.021, 9.42, 12.995], [-4.05, 9.423, 12.985], [2.062, 5.895, 12.97], [-2.023, 5.888, 13.001], [-6.09, 12.953, 12.964], [0.01, 2.356, 13.011], [-4.099, 11.751, 13.754], [-1.994, 8.223, 13.784], [-6.083, 8.297, 13.84], [0.078, 4.714, 13.857], [-4.08, 4.708, 13.743], [-8.09, 11.812, 13.855], [4.043, 4.684, 13.761], [-1.06, 7.776, 16.113], [2.01, 9.558, 16.166], [-0.411, 10.187, 16.223], [-2.808, 10.863, 16.189], [2.642, 11.977, 16.191], [0.206, 12.612, 16.067], [-2.21, 13.274, 16.26], [-4.591, 13.964, 16.21], [-7.008, 14.638, 16.093], [-5.223, 11.533, 16.112], [-1.586, 15.698, 16.027], [-4.0, 16.373, 16.267], [-6.385, 17.067, 16.204], [1.38, 7.135, 16.147], [-3.373, 18.8, 16.036], [4.404, 8.887, 16.245], [-0.143, 6.246, 17.897], [2.889, 7.992, 17.942], [0.475, 8.654, 17.911], [-1.943, 9.322, 17.934], [3.541, 10.433, 17.926], [1.121, 11.092, 17.92], [-1.288, 11.756, 17.933], [-3.741, 12.402, 17.945], [-6.169, 13.057, 17.862], [1.735, 13.508, 17.89], [-0.642, 14.186, 17.88], [-3.062, 14.851, 17.94], [-5.528, 15.488, 17.946], [-7.95, 16.148, 17.87], [-2.422, 17.282, 17.87], [-4.848, 17.94, 17.937], [-1.046, 7.78, 19.72], [2.011, 9.545, 19.72], [-0.409, 10.207, 19.72], [-2.829, 10.869, 19.72], [2.648, 11.972, 19.72], [0.228, 12.633, 19.72], [-2.192, 13.295, 19.72], [-4.612, 13.957, 19.72], [-7.031, 14.618, 19.72], [-5.248, 11.53, 19.72], [-1.555, 15.721, 19.72], [-3.975, 16.383, 19.72], [-6.394, 17.045, 19.72], [1.374, 7.119, 19.72], [-3.338, 18.81, 19.72], [4.43, 8.883, 19.72], [-0.154, 6.236, 21.5], [2.902, 8.001, 21.5], [0.483, 8.663, 21.5], [-1.937, 9.324, 21.5], [3.539, 10.427, 21.5], [1.119, 11.089, 21.5], [-1.3, 11.751, 21.5], [-3.72, 12.413, 21.5], [-6.14, 13.074, 21.5], [1.756, 13.516, 21.5], [-0.664, 14.177, 21.5], [-3.083, 14.839, 21.5], [-5.503, 15.501, 21.5], [-7.923, 16.163, 21.5], [-2.446, 17.265, 21.5], [-4.866, 17.927, 21.5]]}, "run_times": ["search of a film's placings with PET-MAD (127 atoms): 90 s on 16 vCPUs (AMD EPYC).", "r²SCAN+rVV10 relaxation of a slab, 5 runs (63 to 127 atoms): 32 to 382 s each on 16 vCPUs (AMD EPYC).", "r²SCAN+rVV10 levels of a slab (127 atoms): 105 s on 16 vCPUs (AMD EPYC)."]}